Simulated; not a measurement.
{"formula": "Cs2SF6", "space_group": "P-3m1", "property": "spin–orbit splittings at the band edges", "method": {"name": "r²SCAN with spin–orbit coupling", "program": "dft", "known_error": "In our tests on 11 semiconductors with no atom heavier than tellurium, r²SCAN's split-off energies were typically 5% under the measured ones (in Carrier and Wei, arXiv:cond-mat/0403409), while its gaps are usually too narrow, and its spin splittings have had only one test against measurement (Sakano et al., arXiv:1205.3005)."}, "notes": ["The bands, and so the gap, were made self-consistent with spin–orbit coupling, with no atom moved.", "The crystal has an inversion, which with time reversal keeps every level twofold, so no band's spins are split.", "The remaining notes are on the crystal's structure and ground state.", "The gap of a halide in r²SCAN is typically 25 to 35% too narrow, by our tests."], "caution": "The crystal's structure or ground state is in some doubt; see the notes after the results.", "values": {"r²SCAN_gap_without_the_coupling_eV": 3.97, "r²SCAN_gap_with_the_coupling_eV": 3.97, "valence_top_at": "H", "conduction_bottom_at": "Γ", "valence_spin_splitting_meV": 0, "valence_spin_splitting_coefficient_α_eV_Å": 0, "conduction_spin_splitting_meV": 0, "conduction_spin_splitting_coefficient_α_eV_Å": 0}, "structure": {"cell": {"a": 6.17, "c": 5.035}, "sites": [["Cs", "2d", "1/3", "2/3", 0.2968], ["S", "1a", 0, 0, 0], ["F", "6i", 0.1448, 0.8552, 0.7927]], "relaxed_in": "r²SCAN", "starting_structure": "a calculated one from the Open Quantum Materials Database"}, "ground_state": {"method": "r²SCAN", "program": "dft", "energy_above_hull_meV_per_atom": 65, "magnetic_order": "none"}, "notes_on_the_results": {"notes": ["Without the coupling, neither edge is a threefold level that lies clear of the other bands, so no split-off energy is given.", "The remaining notes are on the crystal's structure and ground state.", "Another structure of this formula, one from Alexandria in space group Fm-3m, lies 7 meV per atom below the crystal."]}, "run_times": {"this_property": ["r²SCAN+SOC single point with band energies (9 atoms, 80 k-points, with a search for the band edges over many further k-points): 6 s on 16 vCPUs (Intel Xeon)."]}}